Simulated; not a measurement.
{"formula": "Rb2OsO2F4", "space_group": "C2/m", "property": "Bader charges", "method": {"name": "r²SCAN, with Bader's analysis of the density", "program": "our DFT code", "known_error": "In our tests on over 100 crystals, our DFT code's and VASP's mean charges of an element differed by 0.01 e in the median, and by about 0.3 e at most, in perchlorates, where our DFT code's match a calculation with all the electrons."}, "notes": ["A Bader charge is not an oxidation state: in a salt it's usually smaller, and in an alloy it also counts how the atoms share the space.", "Our own script averages the atoms' charges, and gives any maximum of the density on a bond between two like atoms of a non-metal or metalloid to those atoms.", "The values leave out spin–orbit coupling.", "The remaining notes are on the crystal's structure and ground state.", "The gap in r²SCAN is typically 20 to 30% too narrow, by our tests."], "structure": {"cell": {"a": 10.119, "b": 6.112, "c": 4.769, "beta": 90.84}, "sites": [["Rb", "4i", 0.3365, 0, 0.7024], ["Os", "2a", 0, 0, 0], ["O", "4i", 0.1343, 0, 0.2306], ["F", "8j", 0.0844, 0.2401, 0.7875]], "relaxed_in": "r²SCAN", "starting_structure": "a calculated one, made by putting other elements into a structure from the Materials Project or the Crystallography Open Database and relaxing it with the learned potential PET-OMat"}, "values": {"mean_charges_e": {"Rb": 0.92, "Os": 2.68, "O": -0.85, "F": -0.7}, "mean_basin_volumes_Å3": {"Rb": 24.1, "Os": 10.3, "O": 15.6, "F": 14.4}}, "ground_state": {"method": "r²SCAN", "program": "our DFT code", "energy_above_hull_meV_per_atom": 0, "magnetic_order": "none"}, "run_times": {"this_property": ["Our DFT code, r²SCAN single point with Bader charges (9 atoms, 240 k-points): 7 s on 4 vCPUs (AMD EPYC)."]}}